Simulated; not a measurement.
{"formula": "ZnGeO3", "space_group": "R-3", "property": "band gap", "method": {"name": "HSE06, without phonons or spin–orbit coupling, but for the values that name the coupling", "program": "dft"}, "notes": ["HSE06's band edges were sought on its k-mesh, at points where the ground state's bands lie at or near their edges, and where its own levels pointed to a narrower gap. So a place that symmetry doesn't fix is usually taken from those bands, and is only rough.", "Coordinates of k are in the reciprocal axes of the conventional cell."], "caution": "The crystal's structure or ground state is in some doubt; see the notes after the results.", "structure": {"cell": {"a": 4.966, "c": 13.853}, "sites": [["Zn", "6c", 0, 0, 0.1326], ["Ge", "6c", 0, 0, 0.3437], ["O", "18f", 0.015, 0.3766, 0.9237]], "relaxed_in": "r²SCAN", "starting_structure": "a calculated one from the Materials Project"}, "values": {"band_gap_eV": 4.42, "gap_type": "indirect", "valence_top_at": "near k = (0.3, −0.13, 0.26)", "conduction_bottom_at": "Γ", "least_direct_gap_eV": 4.61, "least_direct_gap_at": "Γ", "band_gap_with_spin_orbit_eV": 4.42}, "ground_state": {"method": "r²SCAN", "program": "dft", "energy_above_hull_meV_per_atom": 16, "band_gap_eV": 3.19, "magnetic_order": "none"}, "notes_on_the_results": {"notes": ["Spin–orbit coupling doesn't change the gap in r²SCAN on this structure, and so is taken not to change HSE06's.", "The remaining notes are on the crystal's structure and ground state.", "Learned potentials relaxed some other structures of this formula and put them higher, and DFT didn't calculate them, so one may still be lower."], "on_the_method": {"known_error": "In our tests on crystals other than halides to which it gave 4 to 6 eV, HSE06 missed 14 measured band gaps by 0.4 eV on average, nearly always too narrow, and 28 edges of absorption by as much, either way."}}, "run_times": {"this_property": ["HSE06 single point with band energies (10 atoms, 4×4×4 k-mesh, bands at 1 k-point): 17 s on 16 vCPUs (Intel Xeon).", "r²SCAN+SOC single point with band energies (10 atoms, 98 k-points, with a search for the band edges): 67 s on 16 vCPUs (Intel Xeon).", "Together these used 22 vCPU-minutes.", "Of these, the runs added for a study of the band edges with spin–orbit coupling used 18 vCPU-minutes."]}}